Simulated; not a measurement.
{"formula": "CsPO2S", "space_group": "P-1", "property": "phonon spectrum", "method": {"name": "harmonic phonons by finite displacements in r²SCAN+rVV10", "program": "The DFT code for the forces and phonopy 4.13 for the interpolation, with our own scripts for the force constants and sums", "known_error": "In our tests of r²SCAN on insulators without moments, the highest optical frequency at Γ, without any longitudinal shift, was typically 1.3% from the measured one (91 crystals) and the entropy at 298 K 1.2% (62), with nine in ten within about 6 and 4%, but one soft polar mode was 30% too low."}, "notes": ["The force constants are from frozen waves at 8 distinct wavevectors, on a superlattice that is at least 15 Å across.", "The LO–TO splitting is from Born charges and ε∞ found by perturbation theory with r²SCAN.", "The optical frequencies at Γ are without the shift of the longitudinal modes.", "The sums over the modes are given whether or not the crystal survives to each temperature, and leave out anharmonicity and thermal expansion.", "An instability between the calculated wavevectors could be missed, as could a weak one to a uniform strain.", "The Debye temperature is that of a Debye spectrum with the same mean frequency, and can lie far from the usual one, which rests on the sound waves.", "The dispersion's lines are in the reciprocal axes of the conventional cell, and run from Γ up to the wave that doubles the primitive cell. A point with * is interpolated, which is least sure for the lowest branches, and can make a real mode imaginary. At ζ = 0 the longitudinal modes have their shift for that direction.", "Wavevectors q are in the reciprocal axes of the conventional cell.", "The remaining notes are on the crystal's structure and ground state.", "The gap in r²SCAN+rVV10 is typically 20 to 30% too narrow, by our tests."], "structure": {"cell": {"a": 7.616, "b": 7.843, "c": 8.548, "alpha": 83.96, "beta": 65.77, "gamma": 76.32}, "sites": [["Cs", "2i", 0.1475, 0.168, 0.129], ["Cs", "2i", 0.3387, 0.6368, 0.3411], ["P", "2i", 0.2129, 0.197, 0.5832], ["P", "2i", 0.4232, 0.9065, 0.7322], ["O", "2i", 0.0845, 0.1873, 0.4945], ["O", "2i", 0.2425, 0.0073, 0.6792], ["O", "2i", 0.4369, 0.2001, 0.4456], ["O", "2i", 0.4799, 0.965, 0.2368], ["S", "2i", 0.1388, 0.3915, 0.7403], ["S", "2i", 0.3218, 0.7359, 0.9126]], "relaxed_in": "r²SCAN+rVV10", "starting_structure": "a calculated one from the Materials Project"}, "values": {"has_imaginary_modes": false, "highest_frequency_cm-1": 1239, "optical_frequencies_at_gamma_cm-1": [33, 37, 44, 48, 51, 55, 60, 60, 63, 72, 75, 84, 85, 97, 98, 100, 105, 124, 129, 131, 147, 158, 188, 197, 208, 231, 242, 260, 284, 305, 312, 350, 358, 377, 396, 418, 426, 459, 481, 501, 509, 579, 600, 621, 632, 694, 706, 717, 748, 778, 871, 896, 920, 1191, 1196, 1210, 1217], "highest_longitudinal_frequency_at_gamma_cm-1": 1239, "frequencies_at_zone_boundary_cm-1": {"q = (0, 1/2, 0)": [20, 27, 31, 40, 41, 50, 50, 52, 56, 59, 63, 65, 66, 75, 80, 84, 94, 99, 100, 107, 122, 128, 132, 149, 157, 188, 197, 209, 231, 243, 260, 284, 307, 312, 350, 358, 376, 398, 424, 430, 458, 481, 504, 510, 578, 600, 628, 641, 706, 707, 721, 748, 778, 885, 916, 923, 1192, 1199, 1214, 1220], "q = (0, 0, 1/2)": [22, 26, 32, 41, 44, 44, 46, 54, 58, 61, 62, 65, 68, 74, 81, 85, 91, 101, 103, 105, 126, 129, 129, 149, 156, 188, 195, 210, 231, 242, 261, 286, 306, 312, 350, 358, 377, 396, 416, 437, 461, 482, 499, 509, 594, 600, 628, 639, 693, 705, 726, 751, 778, 871, 928, 939, 1191, 1196, 1216, 1217], "q = (1/2, 0, 0)": [22, 34, 34, 39, 43, 44, 47, 55, 56, 60, 62, 67, 71, 78, 79, 80, 92, 102, 102, 104, 123, 126, 134, 149, 156, 187, 196, 210, 230, 248, 261, 284, 307, 311, 350, 359, 374, 398, 418, 432, 459, 481, 500, 509, 587, 602, 630, 634, 691, 705, 723, 745, 777, 888, 915, 928, 1194, 1196, 1217, 1220], "q = (1/2, 1/2, 0)": [24, 32, 32, 38, 43, 45, 53, 53, 55, 60, 62, 67, 69, 73, 80, 85, 94, 99, 101, 105, 126, 128, 131, 146, 157, 188, 195, 209, 231, 247, 260, 284, 305, 311, 350, 359, 378, 398, 417, 427, 459, 481, 499, 510, 581, 600, 637, 639, 698, 706, 719, 743, 778, 878, 904, 937, 1195, 1196, 1210, 1229], "q = (0, 1/2, 1/2)": [28, 30, 32, 37, 43, 49, 51, 52, 59, 60, 62, 64, 69, 76, 80, 83, 88, 100, 103, 104, 123, 126, 131, 150, 157, 185, 195, 209, 231, 243, 261, 285, 307, 312, 349, 358, 375, 398, 424, 431, 459, 482, 500, 510, 584, 600, 633, 644, 695, 705, 720, 751, 778, 883, 910, 938, 1195, 1196, 1211, 1222], "q = (1/2, 0, 1/2)": [28, 30, 37, 41, 43, 47, 48, 51, 58, 62, 64, 65, 74, 76, 79, 84, 88, 98, 100, 103, 122, 127, 132, 149, 157, 186, 196, 211, 230, 247, 262, 286, 308, 312, 350, 359, 371, 396, 422, 429, 459, 481, 501, 510, 579, 600, 621, 635, 696, 706, 719, 749, 778, 885, 909, 915, 1192, 1195, 1224, 1225], "q = (1/2, 1/2, 1/2)": [31, 32, 39, 39, 43, 46, 54, 54, 57, 59, 60, 66, 73, 77, 78, 84, 86, 96, 99, 107, 125, 128, 130, 147, 159, 187, 196, 210, 230, 246, 261, 287, 306, 311, 350, 359, 374, 397, 420, 426, 458, 481, 500, 510, 578, 598, 628, 633, 700, 707, 721, 747, 777, 878, 900, 923, 1194, 1195, 1213, 1234]}, "dispersion_cm-1": {"(ζ, 0, 0)": {"ζ = 0": [0, 0, 0, 33, 37, 44, 50, 51, 55, 60, 60, 63, 72, 75, 84, 90, 98, 99, 105, 111, 124, 130, 132, 147, 158, 188, 197, 208, 231, 242, 260, 284, 308, 312, 350, 358, 377, 396, 419, 435, 459, 481, 502, 509, 591, 600, 621, 635, 695, 706, 719, 748, 778, 891, 920, 923, 1191, 1197, 1217, 1219], "ζ = 1/4*": [15, 18, 35, 37, 40, 43, 47, 52, 55, 58, 60, 63, 72, 75, 81, 89, 98, 100, 103, 107, 123, 129, 133, 148, 157, 187, 196, 209, 230, 245, 260, 284, 308, 312, 350, 358, 376, 397, 418, 433, 459, 481, 501, 509, 589, 601, 626, 634, 693, 705, 721, 747, 778, 890, 917, 927, 1192, 1196, 1217, 1220], "ζ = 1/2": [22, 34, 34, 39, 43, 44, 47, 55, 56, 60, 62, 67, 71, 78, 79, 80, 92, 102, 102, 104, 123, 126, 134, 149, 156, 187, 196, 210, 230, 248, 261, 284, 307, 311, 350, 359, 374, 398, 418, 432, 459, 481, 500, 509, 587, 602, 630, 634, 691, 705, 723, 745, 777, 888, 915, 928, 1194, 1196, 1217, 1220]}, "(0, ζ, 0)": {"ζ = 0": [0, 0, 0, 33, 37, 45, 50, 51, 55, 60, 60, 63, 75, 75, 84, 88, 97, 98, 105, 108, 124, 130, 132, 147, 158, 188, 198, 208, 231, 242, 260, 284, 307, 312, 350, 358, 377, 396, 425, 429, 459, 481, 505, 509, 582, 600, 621, 642, 706, 706, 725, 748, 778, 888, 919, 920, 1191, 1201, 1216, 1217], "ζ = 1/4*": [14, 19, 31, 33, 38, 44, 48, 54, 56, 58, 60, 63, 69, 77, 82, 87, 97, 98, 101, 107, 123, 129, 131, 148, 158, 188, 198, 209, 231, 242, 260, 284, 307, 312, 350, 358, 377, 397, 424, 429, 459, 481, 505, 510, 580, 600, 624, 641, 705, 708, 723, 748, 778, 887, 918, 922, 1191, 1200, 1214, 1219], "ζ = 1/2": [20, 27, 31, 40, 41, 50, 50, 52, 56, 59, 63, 65, 66, 75, 80, 84, 94, 99, 100, 107, 122, 128, 132, 149, 157, 188, 197, 209, 231, 243, 260, 284, 307, 312, 350, 358, 376, 398, 424, 430, 458, 481, 504, 510, 578, 600, 628, 641, 706, 707, 721, 748, 778, 885, 916, 923, 1192, 1199, 1214, 1220]}, "(0, 0, ζ)": {"ζ = 0": [0, 0, 0, 33, 37, 46, 49, 51, 55, 60, 60, 63, 72, 75, 84, 91, 98, 99, 105, 106, 124, 129, 132, 147, 158, 188, 197, 208, 231, 242, 260, 284, 306, 312, 350, 358, 377, 396, 418, 437, 461, 481, 502, 509, 594, 600, 621, 643, 694, 706, 727, 748, 778, 873, 920, 946, 1191, 1197, 1214, 1217], "ζ = 1/4*": [15, 18, 31, 31, 40, 45, 49, 52, 55, 60, 60, 64, 70, 75, 82, 88, 99, 100, 102, 106, 125, 129, 130, 148, 157, 188, 196, 209, 231, 242, 261, 285, 306, 312, 350, 358, 377, 396, 417, 437, 461, 481, 500, 509, 594, 600, 624, 641, 693, 706, 726, 749, 778, 872, 923, 943, 1191, 1197, 1215, 1217], "ζ = 1/2": [22, 26, 32, 41, 44, 44, 46, 54, 58, 61, 62, 65, 68, 74, 81, 85, 91, 101, 103, 105, 126, 129, 129, 149, 156, 188, 195, 210, 231, 242, 261, 286, 306, 312, 350, 358, 377, 396, 416, 437, 461, 482, 499, 509, 594, 600, 628, 639, 693, 705, 726, 751, 778, 871, 928, 939, 1191, 1196, 1216, 1217]}}, "density_of_states": {"bin_width_cm-1": 100, "percent_of_modes": [30, 15, 8, 10, 7, 5, 5, 7, 2, 3, 0, 3, 3]}, "mean_frequency_cm-1": 369, "mean_frequency_by_element_cm-1": {"Cs": 58, "P": 558, "O": 496, "S": 236}, "debye_temperature_of_the_mean_frequency_K": 707, "widest_gap_cm-1": 243, "branch_groups": [{"branches": 23, "range_cm-1": [0, 134], "kinetic_energy_percent": {"Cs": 52, "S": 22, "O": 17}}, {"branches": 2, "range_cm-1": [146, 159], "kinetic_energy_percent": {"S": 61, "O": 31}}, {"branches": 1, "range_cm-1": [185, 188], "kinetic_energy_percent": {"O": 42, "S": 38, "P": 19}}, {"branches": 1, "range_cm-1": [195, 198], "kinetic_energy_percent": {"O": 46, "S": 46}}, {"branches": 1, "range_cm-1": [208, 211], "kinetic_energy_percent": {"S": 49, "O": 37, "P": 14}}, {"branches": 1, "range_cm-1": [229, 231], "kinetic_energy_percent": {"O": 51, "S": 33, "P": 16}}, {"branches": 1, "range_cm-1": [242, 248], "kinetic_energy_percent": {"O": 66, "S": 21, "P": 13}}, {"branches": 1, "range_cm-1": [260, 262], "kinetic_energy_percent": {"O": 38, "S": 34, "P": 28}}, {"branches": 1, "range_cm-1": [283, 287], "kinetic_energy_percent": {"O": 66, "S": 21, "P": 13}}, {"branches": 2, "range_cm-1": [305, 313], "kinetic_energy_percent": {"O": 78, "P": 11, "S": 10}}, {"branches": 1, "range_cm-1": [349, 350], "kinetic_energy_percent": {"O": 57, "P": 30, "S": 13}}, {"branches": 1, "range_cm-1": [358, 359], "kinetic_energy_percent": {"O": 54, "P": 31, "S": 14}}, {"branches": 1, "range_cm-1": [371, 378], "kinetic_energy_percent": {"O": 56, "P": 28, "S": 16}}, {"branches": 1, "range_cm-1": [395, 398], "kinetic_energy_percent": {"O": 58, "P": 31, "S": 11}}, {"branches": 2, "range_cm-1": [416, 439], "kinetic_energy_percent": {"O": 61, "S": 20, "P": 18}}, {"branches": 1, "range_cm-1": [458, 461], "kinetic_energy_percent": {"O": 52, "P": 27, "S": 21}}, {"branches": 1, "range_cm-1": [481, 482], "kinetic_energy_percent": {"O": 56, "S": 34}}, {"branches": 2, "range_cm-1": [499, 510], "kinetic_energy_percent": {"O": 61, "P": 22, "S": 17}}, {"branches": 2, "range_cm-1": [578, 602], "kinetic_energy_percent": {"O": 66, "P": 24}}, {"branches": 2, "range_cm-1": [621, 652], "kinetic_energy_percent": {"P": 43, "O": 32, "S": 25}}, {"branches": 2, "range_cm-1": [691, 710], "kinetic_energy_percent": {"P": 70, "O": 22}}, {"branches": 1, "range_cm-1": [717, 732], "kinetic_energy_percent": {"P": 65, "O": 25}}, {"branches": 1, "range_cm-1": [743, 751], "kinetic_energy_percent": {"P": 74, "S": 17}}, {"branches": 1, "range_cm-1": [777, 779], "kinetic_energy_percent": {"O": 81, "P": 18}}, {"branches": 3, "range_cm-1": [871, 948], "kinetic_energy_percent": {"O": 84, "P": 16}}, {"branches": 2, "range_cm-1": [1191, 1203], "kinetic_energy_percent": {"O": 63, "P": 37}}, {"branches": 2, "range_cm-1": [1209, 1239], "kinetic_energy_percent": {"O": 62, "P": 38}}], "zero_point_energy_meV_per_atom": 68.5, "vibrational_free_energy_meV_per_atom": {"50 K": 67, "100 K": 63, "200 K": 46, "298 K": 21, "600 K": -91, "1000 K": -294}, "vibrational_entropy_J_per_K_mol_atoms": {"50 K": 5.5, "100 K": 11.8, "200 K": 21.0, "298 K": 27.9, "600 K": 42.4, "1000 K": 54.3}, "isochoric_heat_capacity_J_per_K_mol_atoms": {"50 K": 7.1, "100 K": 11.1, "200 K": 15.8, "298 K": 18.6, "600 K": 22.5, "1000 K": 23.9}, "isochoric_specific_heat_at_298_K_J_per_g_K": 0.409, "mean_on_site_force_constant_N_per_m": {"Cs": 32, "P": 786, "O": 345, "S": 172}, "rms_displacement_along_one_axis_at_298_K_Å": {"Cs": 0.174, "P": 0.137, "O": 0.163, "S": 0.171}, "rms_displacement_along_one_axis_at_0_K_Å": {"Cs": 0.052, "P": 0.049, "O": 0.068, "S": 0.065}, "rms_displacement_by_axis_at_298_K_Å": {"Cs": {"a": 0.171, "b": 0.18, "c": 0.18}, "P": {"a": 0.14, "b": 0.139, "c": 0.139}, "O": {"a": 0.15, "b": 0.171, "c": 0.167}, "S": {"a": 0.204, "b": 0.159, "c": 0.17}}}, "ground_state": {"method": "r²SCAN+rVV10", "program": "dft", "energy_above_hull_meV_per_atom": 15, "magnetic_order": "none"}, "notes_on_the_results": {"notes": ["The zone's boundary is listed only where a wave doubles the cell. The softest mode there has 57% of its kinetic energy on Cs, 15% on O, 14% on S and 14% on P, and moves the atoms mostly along a."]}, "run_times": {"this_property": ["r²SCAN+rVV10 single point, 271 runs: from 7 s (20 atoms, 32 k-points) to 31 s (40 atoms, 16 k-points) on 16 vCPUs (AMD EPYC), summing to 81 min.", "r²SCAN DFPT permittivity and Born charges with their ground state (20 atoms, 3×3×3 k-mesh, further k-points of its own for the field's response): 20 s on 16 vCPUs (AMD EPYC).", "phonopy, phonon spectrum and thermal properties from given force constants (20 atoms): 6 s on 4 vCPUs (AMD EPYC).", "phonopy, phonon density of states from given force constants (20 atoms): 3 s on 4 vCPUs (AMD EPYC).", "phonopy, phonon dispersion from given force constants (20 atoms): 2 s on 4 vCPUs (AMD EPYC).", "Together these used 22 vCPU-hours."]}}